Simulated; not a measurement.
{"series": "Si on N in cubic BN", "what_changes": "the dopant's concentration, and with it the shape of its ordered array", "about": "These values are gathered from the members' own records, and the series may have further members that aren't given here. A pair of members is compared in the methods that have both. The methods disagree on it if two put it in opposite orders, each by more than any stated margin, and it's otherwise too close to tell if one is within that margin. Signs are counted likewise. A percentage is null where the mean size is within the margin. Agreement between methods doesn't show that they're right.", "quantities": [{"quantity": "free electrons for each dopant, with holes negative", "methods_and_checks": ["Plane-wave PAW calculations in VASP 6.6.1 (our patched build) of ordered supercells with the undoped lattice, on r²SCAN's structures (with rVV10 in a layered host), with no spin–orbit coupling. Our own script unfolds their bands onto the host's."], "members": [{"member": "1.56% of the N sites (1.3×10²¹ cm⁻³)", "note": "It lowers its site's symmetry to the point group 3m. Another site or form lies close, and the other methods might prefer it. In HSE06, r²SCAN, TASK and LAK it has a moment. In HSE06, r²SCAN, TASK and LAK other states lie between the host's edges, so the cell's own gap is narrower.", "HSE06": 0.0, "r²SCAN": 0.0, "TASK": 0.0, "LAK": 0.0}, {"member": "3.12% of the N sites (2.7×10²¹ cm⁻³)", "note": "It lowers its site's symmetry to the point group 3m. Another site or form lies close, and the other methods might prefer it. In HSE06, r²SCAN, TASK and LAK it has a moment. In HSE06, r²SCAN, TASK and LAK other states lie between the host's edges, so the cell's own gap is narrower.", "HSE06": 0.0, "r²SCAN": 0.0, "TASK": 0.0, "LAK": 0.0}, {"member": "6.25% of the N sites (5.3×10²¹ cm⁻³)", "note": "Another site or form lies close, and the other methods might prefer it. In HSE06, r²SCAN, TASK and LAK it has a moment. In HSE06, r²SCAN, TASK and LAK its carriers are neither clearly free nor clearly bound. In HSE06, r²SCAN, TASK and LAK a band edge isn't well defined."}], "agreement": {"margin": 0.15, "all methods": {"on_each_member's_sign": {"agree": 0, "disagree": 0, "too_close_to_tell": 2}, "on_each_pair's_order": {"agree": 0, "disagree": 0, "too_close_to_tell": 1}}, "r²SCAN against HSE06": {"on_each_member's_sign": {"agree": 0, "disagree": 0, "too_close_to_tell": 2}, "on_each_pair's_order": {"agree": 0, "disagree": 0, "too_close_to_tell": 1}, "mean_difference": 0.0, "mean_absolute_difference_as_percent_of_the_mean_size": null, "mean_absolute_difference_in_changes_between_members_as_percent_of_their_mean_size": null}, "TASK against HSE06": {"on_each_member's_sign": {"agree": 0, "disagree": 0, "too_close_to_tell": 2}, "on_each_pair's_order": {"agree": 0, "disagree": 0, "too_close_to_tell": 1}, "mean_difference": 0.0, "mean_absolute_difference_as_percent_of_the_mean_size": null, "mean_absolute_difference_in_changes_between_members_as_percent_of_their_mean_size": null}, "LAK against HSE06": {"on_each_member's_sign": {"agree": 0, "disagree": 0, "too_close_to_tell": 2}, "on_each_pair's_order": {"agree": 0, "disagree": 0, "too_close_to_tell": 1}, "mean_difference": 0.0, "mean_absolute_difference_as_percent_of_the_mean_size": null, "mean_absolute_difference_in_changes_between_members_as_percent_of_their_mean_size": null}}}, {"quantity": "the gap between the cell's own filled and empty bands, at the undoped lattice, in eV", "methods_and_checks": ["Plane-wave PAW calculations in VASP 6.6.1 (our patched build) of ordered supercells with the undoped lattice, on r²SCAN's structures (with rVV10 in a layered host), with no spin–orbit coupling. Our own script unfolds their bands onto the host's. It's over the k-points that were run, and counts the dopant's own bands. It's negative where they overlap, and isn't given where the carriers are clearly free or a band is partly filled."], "members": [{"member": "1.56% of the N sites (1.3×10²¹ cm⁻³)", "note": "It lowers its site's symmetry to the point group 3m. Another site or form lies close, and the other methods might prefer it. In HSE06, r²SCAN, TASK and LAK it has a moment. In HSE06, r²SCAN, TASK and LAK other states lie between the host's edges, so the cell's own gap is narrower.", "HSE06": 1.177, "r²SCAN": 0.51, "TASK": 0.506, "LAK": 0.527}, {"member": "3.12% of the N sites (2.7×10²¹ cm⁻³)", "note": "It lowers its site's symmetry to the point group 3m. Another site or form lies close, and the other methods might prefer it. In HSE06, r²SCAN, TASK and LAK it has a moment. In HSE06, r²SCAN, TASK and LAK other states lie between the host's edges, so the cell's own gap is narrower.", "HSE06": 1.259, "r²SCAN": 0.444, "TASK": 0.436, "LAK": 0.461}, {"member": "6.25% of the N sites (5.3×10²¹ cm⁻³)", "note": "Another site or form lies close, and the other methods might prefer it. In HSE06, r²SCAN, TASK and LAK it has a moment. In HSE06, r²SCAN, TASK and LAK its carriers are neither clearly free nor clearly bound. In HSE06, r²SCAN, TASK and LAK a band edge isn't well defined."}], "agreement": {"margin": 0.01, "all methods": {"on_each_member's_sign": {"agree": 2, "disagree": 0}, "on_each_pair's_order": {"agree": 0, "disagree": 1}}, "r²SCAN against HSE06": {"on_each_member's_sign": {"agree": 2, "disagree": 0}, "on_each_pair's_order": {"agree": 0, "disagree": 1}, "mean_difference": -0.741, "mean_absolute_difference_as_percent_of_the_mean_size": 60.8, "mean_absolute_difference_in_changes_between_members_as_percent_of_their_mean_size": 180.5}, "TASK against HSE06": {"on_each_member's_sign": {"agree": 2, "disagree": 0}, "on_each_pair's_order": {"agree": 0, "disagree": 1}, "mean_difference": -0.747, "mean_absolute_difference_as_percent_of_the_mean_size": 61.3, "mean_absolute_difference_in_changes_between_members_as_percent_of_their_mean_size": 185.4}, "LAK against HSE06": {"on_each_member's_sign": {"agree": 2, "disagree": 0}, "on_each_pair's_order": {"agree": 0, "disagree": 1}, "mean_difference": -0.724, "mean_absolute_difference_as_percent_of_the_mean_size": 59.4, "mean_absolute_difference_in_changes_between_members_as_percent_of_their_mean_size": 180.5}}}, {"quantity": "the change in the gap between the host's band edges, at the undoped lattice, in eV", "methods_and_checks": ["Plane-wave PAW calculations in VASP 6.6.1 (our patched build) of ordered supercells with the undoped lattice, on r²SCAN's structures (with rVV10 in a layered host), with no spin–orbit coupling. Our own script unfolds their bands onto the host's. None of these functionals has the carriers' dynamical screening, which narrows a real doped crystal's gap, and only the hybrid has part of their exchange. The gap's narrowing by carriers missed our check: for Si in β-Ga₂O₃ and Zn in GaAs, HSE06 gave only about 12% of that inferred from measurements, and the meta-GGAs about 5%. For 11 isovalent dopants in tetrahedral hosts and In₂O₃, HSE06's change of gap, with the lattice free, always had the measured sign, and a median error of 0.02 eV, or 18% (15 to 34% in the meta-GGAs). It missed our check on the differences between one host's dopants. The array's shape matters. For 147 dopants in two shapes of cell, scaled to one concentration, r²SCAN's change of gap differed by a median of 0.012 eV (28% of it), and for one in ten by over 0.04 eV, or more than its own size. The edges are the host's own, at Γ and at X, and each is the mean of any states that the dopant splits, at one k-point of the cell. Its own states, a split-off one or another valley may lie further into the gap."], "members": [{"member": "1.56% of the N sites (1.3×10²¹ cm⁻³)", "note": "It lowers its site's symmetry to the point group 3m. Another site or form lies close, and the other methods might prefer it. In HSE06, r²SCAN, TASK and LAK it has a moment. In HSE06, r²SCAN, TASK and LAK other states lie between the host's edges, so the cell's own gap is narrower.", "HSE06": 0.178, "r²SCAN": 0.177, "TASK": 0.172, "LAK": 0.166}, {"member": "3.12% of the N sites (2.7×10²¹ cm⁻³)", "note": "It lowers its site's symmetry to the point group 3m. Another site or form lies close, and the other methods might prefer it. In HSE06, r²SCAN, TASK and LAK it has a moment. In HSE06, r²SCAN, TASK and LAK other states lie between the host's edges, so the cell's own gap is narrower.", "HSE06": 0.418, "r²SCAN": 0.414, "TASK": 0.409, "LAK": 0.394}, {"member": "6.25% of the N sites (5.3×10²¹ cm⁻³)", "note": "Another site or form lies close, and the other methods might prefer it. In HSE06, r²SCAN, TASK and LAK it has a moment. In HSE06, r²SCAN, TASK and LAK its carriers are neither clearly free nor clearly bound. In HSE06, r²SCAN, TASK and LAK a band edge isn't well defined."}], "agreement": {"margin": 0.01, "all methods": {"on_each_member's_sign": {"agree": 2, "disagree": 0}, "on_each_pair's_order": {"agree": 1, "disagree": 0}}, "r²SCAN against HSE06": {"on_each_member's_sign": {"agree": 2, "disagree": 0}, "on_each_pair's_order": {"agree": 1, "disagree": 0}, "mean_difference": -0.0025, "mean_absolute_difference_as_percent_of_the_mean_size": 0.8, "mean_absolute_difference_in_changes_between_members_as_percent_of_their_mean_size": 1.3}, "TASK against HSE06": {"on_each_member's_sign": {"agree": 2, "disagree": 0}, "on_each_pair's_order": {"agree": 1, "disagree": 0}, "mean_difference": -0.0075, "mean_absolute_difference_as_percent_of_the_mean_size": 2.5, "mean_absolute_difference_in_changes_between_members_as_percent_of_their_mean_size": 1.3}, "LAK against HSE06": {"on_each_member's_sign": {"agree": 2, "disagree": 0}, "on_each_pair's_order": {"agree": 1, "disagree": 0}, "mean_difference": -0.018, "mean_absolute_difference_as_percent_of_the_mean_size": 6.0, "mean_absolute_difference_in_changes_between_members_as_percent_of_their_mean_size": 5.0}}}, {"quantity": "the change in the gap once the lattice is free, in eV", "methods_and_checks": ["Plane-wave PAW calculations in VASP 6.6.1 (our patched build) of ordered supercells with the undoped lattice, on r²SCAN's structures (with rVV10 in a layered host), with no spin–orbit coupling. Our own script unfolds their bands onto the host's. None of these functionals has the carriers' dynamical screening, which narrows a real doped crystal's gap, and only the hybrid has part of their exchange. The gap's narrowing by carriers missed our check: for Si in β-Ga₂O₃ and Zn in GaAs, HSE06 gave only about 12% of that inferred from measurements, and the meta-GGAs about 5%. For 11 isovalent dopants in tetrahedral hosts and In₂O₃, HSE06's change of gap, with the lattice free, always had the measured sign, and a median error of 0.02 eV, or 18% (15 to 34% in the meta-GGAs). It missed our check on the differences between one host's dopants. The array's shape matters. For 147 dopants in two shapes of cell, scaled to one concentration, r²SCAN's change of gap differed by a median of 0.012 eV (28% of it), and for one in ten by over 0.04 eV, or more than its own size. The edges are the host's own, at Γ and at X, and each is the mean of any states that the dopant splits, at one k-point of the cell. Its own states, a split-off one or another valley may lie further into the gap. To that is added the undoped host's change of gap, in r²SCAN, under the strain that would free the doped cell."], "members": [{"member": "1.56% of the N sites (1.3×10²¹ cm⁻³)", "note": "It lowers its site's symmetry to the point group 3m. Another site or form lies close, and the other methods might prefer it. In HSE06, r²SCAN, TASK and LAK it has a moment. In HSE06, r²SCAN, TASK and LAK other states lie between the host's edges, so the cell's own gap is narrower.", "HSE06": 0.156, "r²SCAN": 0.155, "TASK": 0.15, "LAK": 0.145}, {"member": "3.12% of the N sites (2.7×10²¹ cm⁻³)", "note": "It lowers its site's symmetry to the point group 3m. Another site or form lies close, and the other methods might prefer it. In HSE06, r²SCAN, TASK and LAK it has a moment. In HSE06, r²SCAN, TASK and LAK other states lie between the host's edges, so the cell's own gap is narrower.", "HSE06": 0.374, "r²SCAN": 0.371, "TASK": 0.365, "LAK": 0.35}, {"member": "6.25% of the N sites (5.3×10²¹ cm⁻³)", "note": "Another site or form lies close, and the other methods might prefer it. In HSE06, r²SCAN, TASK and LAK it has a moment. In HSE06, r²SCAN, TASK and LAK its carriers are neither clearly free nor clearly bound. In HSE06, r²SCAN, TASK and LAK a band edge isn't well defined."}], "agreement": {"margin": 0.01, "all methods": {"on_each_member's_sign": {"agree": 2, "disagree": 0}, "on_each_pair's_order": {"agree": 1, "disagree": 0}}, "r²SCAN against HSE06": {"on_each_member's_sign": {"agree": 2, "disagree": 0}, "on_each_pair's_order": {"agree": 1, "disagree": 0}, "mean_difference": -0.002, "mean_absolute_difference_as_percent_of_the_mean_size": 0.8, "mean_absolute_difference_in_changes_between_members_as_percent_of_their_mean_size": 0.9}, "TASK against HSE06": {"on_each_member's_sign": {"agree": 2, "disagree": 0}, "on_each_pair's_order": {"agree": 1, "disagree": 0}, "mean_difference": -0.0075, "mean_absolute_difference_as_percent_of_the_mean_size": 2.8, "mean_absolute_difference_in_changes_between_members_as_percent_of_their_mean_size": 1.4}, "LAK against HSE06": {"on_each_member's_sign": {"agree": 2, "disagree": 0}, "on_each_pair's_order": {"agree": 1, "disagree": 0}, "mean_difference": -0.0175, "mean_absolute_difference_as_percent_of_the_mean_size": 6.6, "mean_absolute_difference_in_changes_between_members_as_percent_of_their_mean_size": 6.0}}}, {"quantity": "the lattice's mean linear strain over the dopants' density, in Å³", "methods_and_checks": ["r²SCAN in VASP 6.6.1 (our patched build): the stress of an ordered supercell, relaxed at the undoped lattice, over the host's stiffness. Against measured lattices, for 17 dopants in Si, Ge, diamond, GaAs, GaSb and two oxides, the median error in the strain over the dopants' density was 0.25 Å³, or 9%, with every sign right, which passed our check. In those oxides, Nb's in SrTiO₃ was 1% too large, and Sn's in In₂O₃ 37% too small. It has no layered host."], "members": [{"member": "1.56% of the N sites (1.3×10²¹ cm⁻³)", "note": "It lowers its site's symmetry to the point group 3m. Another site or form lies close, and the other methods might prefer it. In HSE06, r²SCAN, TASK and LAK it has a moment. In HSE06, r²SCAN, TASK and LAK other states lie between the host's edges, so the cell's own gap is narrower.", "r²SCAN": 4.16}, {"member": "3.12% of the N sites (2.7×10²¹ cm⁻³)", "note": "It lowers its site's symmetry to the point group 3m. Another site or form lies close, and the other methods might prefer it. In HSE06, r²SCAN, TASK and LAK it has a moment. In HSE06, r²SCAN, TASK and LAK other states lie between the host's edges, so the cell's own gap is narrower.", "r²SCAN": 4.16}, {"member": "6.25% of the N sites (5.3×10²¹ cm⁻³)", "note": "Another site or form lies close, and the other methods might prefer it. In HSE06, r²SCAN, TASK and LAK it has a moment. In HSE06, r²SCAN, TASK and LAK its carriers are neither clearly free nor clearly bound. In HSE06, r²SCAN, TASK and LAK a band edge isn't well defined.", "r²SCAN": 4.12}]}]}